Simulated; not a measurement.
{"formula": "CeMn(PO4)2", "space_group": "P-3m1", "property": "band gap", "method": {"name": "HSE06, without phonons or spin–orbit coupling", "program": "dft", "known_error": "In our tests on eight chalcogenides of divalent manganese, HSE06 missed the measured gap by 0.3 eV on average, and was about 1 eV too narrow in the one oxide."}, "notes": ["The least direct gap is taken within one spin.", "HSE06 can hold up moments and open a false gap in a compound that is really a metal, as many with one d electron or a mixed valence are.", "The remaining notes are on the crystal's structure and ground state.", "r²SCAN+U can choose the wrong magnetic order, or give one to a crystal that really has none."], "caution": "The crystal's structure or ground state is in some doubt; see the notes after the results.", "values": {"band_gap_eV": 1.11, "gap_type": "indirect", "valence_top_at": "M", "conduction_bottom_at": "A", "least_direct_gap_eV": 1.15, "least_direct_gap_at": "M", "sizes_of_the_largest_moments_within_atomic_spheres_μB": {"Mn": 4.25}}, "structure": {"cell": {"a": 5.126, "c": 6.787}, "sites": [["Ce", "1a", 0, 0, 0], ["Mn", "1b", 0, 0, 0.5], ["P", "2d", "1/3", "2/3", 0.2047], ["O", "2d", "1/3", "2/3", 0.9797], ["O", "6i", 0.1692, 0.8308, 0.2762]], "relaxed_in": "r²SCAN+U (U = 1 eV on Ce and 1.7 eV on Mn)", "starting_structure": "a calculated one from the Alexandria database"}, "ground_state": {"method": "r²SCAN+U", "program": "dft", "energy_above_hull_meV_per_atom": 94, "band_gap_eV": 0.2, "magnetic_order": "ferromagnetic"}, "notes_on_the_results": {"notes": ["Both edges belong to the majority spin.", "The remaining notes are on the crystal's structure and ground state.", "Another structure of this formula, one from Alexandria in space group P-1, lies 33 meV per atom below the crystal."]}, "run_times": {"this_property": ["HSE06 single point with band energies, 2 runs (12 atoms, 48 k-points, spin-polarised): 1.9 min (bands at 6 k-points) and 2.0 min (bands at 7 k-points) on 16 vCPUs (Intel Xeon)."]}}